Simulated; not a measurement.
{"formula": "Lu3Ni2Ge3", "space_group": "Cmcm", "property": "optical response and colour of a metal", "method": {"name": "r²SCAN", "program": "dft", "known_error": "In our tests on 21 metals, its reflectance near 633 nm missed the measured one by 4 percentage points in the median, but by 19 to 28 in copper, TiN and AuAl₂, and in an earlier test by 38 in VN."}, "notes": ["The spectrum is that of independent particles, without local fields or spin–orbit coupling. The free electrons' damping isn't calculated, but taken as 0.1 eV. The transitions between bands are smeared by 0.1 eV, and their lifetimes, which would smooth peaks and dips, are left out.", "A reflectance is a flat surface's at normal incidence, and the colour is that of its mirror reflection in daylight. They and ε are means over polarisations. The film is free-standing and has that mean ε, and the sunlight is AM1.5G. The sphere is far smaller than the wavelength, and a value for a range is a mean over photon energy.", "The lowest plasmon is taken as the first energy at which ε₁ rises through zero with an ε₂ under 2, or under 5 if that zero is sharp. The strongest peak of energy loss can lie far higher. Over 8 eV ε₁ often grazes zero, so the plasmon can be many eV wide, and another zero could have counted. Its energy hasn't been tested against measurement."], "structure": {"cell": {"a": 4.121, "b": 10.039, "c": 13.744}, "sites": [["Lu", "4c", 0, 0.1355, 0.25], ["Lu", "8f", 0, 0.4126, 0.1091], ["Ni", "8f", 0, 0.2984, 0.6003], ["Ge", "4c", 0, 0.8388, 0.25], ["Ge", "8f", 0, 0.1223, 0.0385]], "relaxed_in": "r²SCAN", "starting_structure": "a calculated one from the Materials Project"}, "values": {"unscreened_plasma_energy_of_free_electrons_eV": 2.76, "least_unscreened_plasma_energy_over_polarisations_eV": 2.18, "polarisation_of_plasmon_and_onset": "along a", "lowest_plasmon_eV": 16.31, "interband_onset_eV": null, "reflectance_percent": {"450 nm": 43, "550 nm": 44, "633 nm": 49, "650 nm": 49}, "permittivity_at_633_nm": {"ε1": 3.5, "ε2": 18}, "interband_ε2": {"0.5 eV": 34, "0.75 eV": 41, "1 eV": 29, "1.25 eV": 24, "1.5 eV": 20, "2 eV": 17, "3 eV": 12, "5 eV": 9.2}, "colour_CIELAB": {"L*": 73, "a*": 3, "b*": 2, "C*": 3}, "sunlight_absorbed_by_an_opaque_piece_percent": 49, "daylight_through_a_10_nm_film_percent": 29, "width_of_hyperbolic_range_eV": 0.0, "absorption_of_a_small_sphere_in_water_um2_per_um3": {"400 to 700 nm": 15, "700 to 1350 nm": 5.7}, "mean_interband_ε2_from_800_to_2500_nm": 30}, "ground_state": {"method": "r²SCAN", "program": "dft", "energy_above_hull_meV_per_atom": 0, "magnetic_order": "none"}, "notes_on_the_results": {"notes": ["The free electrons' plasma energy is 2.76 eV (3.4 along a, 2.6 along b and 2.2 along c). The plasmon is given for light polarised along a, where the crystal conducts best. That polarisation's ε₁ first rises through zero at 0.86 eV, but with an ε₂ of 19 that is too damped to count as a plasmon. The lowest zero that is sharp, or has little loss, is the plasmon at 16.31 eV.", "Up to 8 eV, the mean ε₂ of the transitions between bands has a local peak of 40 at 0.7 eV. For light polarised along a, the ε₂ of the transitions between bands is already over 1 at 0.3 eV, the lowest energy that is looked at, so no onset is given. A clear window, in which it stays under 1 just above the plasmon, is looked for only where the plasmon lies under 5 eV.", "At 633 nm, depending on the polarisation, it reflects 46% along a, 50% along b and 50% along c, a contrast of 4 points.", "The absorption of a small sphere of it in water has no strong, clear peak between 0.5 and 5 eV, but rises to 47 μm² per μm³ by 5 eV. The sphere's plasmon needs ε₁ near −3.5 and a small ε₂.", "From 3.34 eV to 4.19 eV, ε₁ is negative for one polarisation and positive for another, and that is the widest of several such stretches. But to count as hyperbolic it has to be larger in size than ε₂ in both, and no such range is 0.05 eV wide. Within that stretch it comes nearest at 3.92 eV, where ε is 2.9 + 10i along a, −1.0 + 10i along b and 0.33 + 11i along c."]}, "run_times": {"this_property": ["r²SCAN single point with independent-particle optics (16 atoms, 288 k-points, 144-point k-mesh for the optics, 288 bands, k·p interpolation between the k-points): 97 s on 16 vCPUs (AMD EPYC)."]}}